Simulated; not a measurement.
{"formula": "C6H12K2MnN8O16", "space_group": "P-1", "property": "effective masses", "method": {"name": "r²SCAN+U+rVV10 without spin–orbit coupling or phonons, as the bare bands' conductivity masses, averaged over each edge's carriers at 300 K", "program": "The DFT code and BoltzTraP2 26.3.1"}, "notes": ["A carrier's mass is the harmonic mean over directions.", "The distance to the next band is the least at one k-point, among the states within 0.1 eV of the edge.", "A density-of-states mass is that of one band with both spins which would hold as many carriers.", "The moments are held in their order, which a real crystal may have lost at 300 K. Another order, even of nearly the same energy, can halve or double a heavy mass.", "Values are capped at 50 mₑ. A heavier mass is only rough, and the interpolation's noise can make it far too light.", "These masses can depend strongly on the U, and with the same U two codes differed by a quarter in one of our tests. Real carriers in such a crystal may hop as small polarons, which are left out.", "Coordinates of k are in the reciprocal axes of the conventional cell.", "The remaining notes are on the crystal's structure and ground state.", "In our tests on oxides of divalent Mn or Ni, the gap in r²SCAN with a U was mostly too narrow, by up to 1.8 eV.", "r²SCAN+U+rVV10 can choose the wrong magnetic order, or give one to a crystal that really has none."], "caution": "Some of these results are doubtful; see the notes after them.", "values": {"electron_mass_mₑ": 7.1, "electron_masses_by_direction_mₑ": {"at 7° from the normal to the bc plane": 3.9, "at 18° from b": 9.1, "at 13° from c": 18}, "electron_density_of_states_mass_mₑ": 5.0, "effective_density_of_conduction_states_at_300_K_per_cm3": 2.8e+20, "conduction_bottom_at": "zone-boundary point k = (0, 0, 0.5)", "distance_to_the_next_conduction_band_of_its_spin_eV": 0.14, "distance_to_the_conduction_bottom_of_the_other_spin_eV": 0.02, "hole_mass_mₑ": 8.7, "hole_masses_by_direction_mₑ": {"at 3° from b": 3.2, "at 9° from the normal to the bc plane": 35, "normal to the ab plane": "over 50"}, "hole_density_of_states_mass_mₑ": 6.8, "effective_density_of_valence_states_at_300_K_per_cm3": 4.5e+20, "valence_top_at": "Γ", "distance_to_the_next_valence_band_of_its_spin_eV": 0.38, "distance_to_the_valence_top_of_the_other_spin_eV": 0.59}, "structure": {"cell": {"a": 7.233, "b": 8.001, "c": 8.282, "alpha": 85.65, "beta": 79.15, "gamma": 78.51}, "sites": [["K", "2i", 0.0307, 0.2472, 0.4701], ["Mn", "1a", 0, 0, 0], ["C", "2i", 0.1901, 0.5818, 0.0248], ["C", "2i", 0.2874, 0.6847, 0.9], ["C", "2i", 0.4127, 0.5522, 0.8051], ["O", "2i", -0.0036, 0.2081, 0.8141], ["O", "2i", 0.0036, 0.4724, 0.7361], ["O", "2i", 0.1507, 0.1215, 0.1432], ["O", "2i", 0.2416, 0.9398, 0.5316], ["O", "2i", 0.2648, 0.8462, 0.8814], ["O", "2i", 0.3407, 0.5625, 0.3922], ["O", "2i", 0.412, 0.2859, 0.3716], ["O", "2i", 0.4658, 0.934, 0.2252], ["N", "2i", 0.0586, 0.6333, 0.1619], ["N", "2i", 0.2544, 0.412, 0.0002], ["N", "2i", 0.3873, 0.3953, 0.8686], ["N", "2i", 0.4399, 0.4321, 0.3273], ["H", "2i", 0.1889, 0.231, 0.0965], ["H", "2i", 0.27, 0.0454, 0.1669], ["H", "2i", 0.3034, 0.9021, 0.6252], ["H", "2i", 0.3446, 0.9262, 0.4356], ["H", "2i", 0.4371, -0.0039, 0.81], ["H", "2i", 0.5204, 0.8151, 0.1926]], "relaxed_in": "r²SCAN+U+rVV10 (U = 1.7 eV on Mn)", "starting_structure": "a measured one from the Crystallography Open Database"}, "ground_state": {"method": "r²SCAN+U+rVV10", "program": "dft", "energy_above_hull_meV_per_atom": 414, "magnetic_order": "ferromagnetic", "kind_of_order_is_decided_in_this_method": false}, "notes_on_the_results": {"notes": ["The valence band comes within 0.02 eV of its top at the zone-boundary point k = (0, 0, 0.5) too.", "Holes, whose edge lies at Γ: 3.20 mₑ at 3° from b, 35.3 at 9° from the normal to the bc plane and 460 normal to the ab plane, with a harmonic mean of 8.75. Their band comes within 0.02 eV of that edge at the zone-boundary point k = (0, 0, 0.5), where the gap counts as direct. Their density-of-states mass, that of one band with both spins which would hold as many carriers as all their valleys do, is 6.80 mₑ. At the edge's own wavevector, the next band of its spin lies 0.51 eV lower. Among the states within 0.1 eV of the edge, that vertical distance falls to about 0.38 eV. The other spin's edge lies about 0.59 eV lower.", "The gap of these bands, 1.39 eV, is well under HSE06's, 2.38, so their edges may be other states than the real ones, or have other shapes.", "The remaining notes are on the crystal's structure and ground state.", "The magnetic order is undecided, since the lowest states are too close to rank with confidence. The spins lie 7.2 Å or more apart and hardly couple, so they would be paramagnetic at all but the lowest temperatures.", "The gap depends on the order: in r²SCAN+U+rVV10 and on the same k-points, another state, with opposed spins and no net moment, has a gap that is 0.07 eV wider."], "on_the_method": {"known_error": "We have no test on magnets or on bands as narrow as its electrons' and holes', whose masses depend strongly on the functional and the U, and whose real carriers often hop as small polarons."}}, "run_times": {"this_property": ["r²SCAN+U+rVV10 single point with band energies, 4 runs (45 atoms, 96 k-points, spin-polarised): from 63 s (bands at 61 k-points) to 2.5 min (bands at 320 k-points) on 16 vCPUs (AMD EPYC), summing to 7.6 min.", "BoltzTraP2, band interpolation and Boltzmann transport (45 atoms, 8 bands, 321 irreducible k-points): 4 s on 4 vCPUs (AMD EPYC).", "Together these used 2.0 vCPU-hours."]}}